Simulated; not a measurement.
{"film": "amorphous In–Ga–Zn oxide (In:Ga:Zn = 1:4:1)", "defect": "one added H", "method": "Plane-wave PAW DFT in VASP 6.6.1, with the potentials In_d, Ga_d_GW, Zn, O and H, at 450 eV, in a periodic amorphous cell of about 72 metal atoms, made self-consistent at the one k-point (¼, ¼, ¼). Each run begins with a rough one in PBEsol, which in a charged cell gives a BRMIX warning, as it starts from neutral atoms. Every run is a single point at a structure that r²SCAN relaxed in our DFT code, in a cell that a learned potential had quenched. A defect's structure is a minimum from a search about one site. It needn't be the lowest there, nor its charge the stable one. The cell has one defect for about 100 O, and a uniform background cancels any charge. Its O are matched to the perfect film's by the least movement, which also names any vacant site, and a distance from the defect is from the nearest of that site and its H. r²SCAN and LAK are meta-GGAs, and HSE06 is a screened hybrid. A shift is a core electron's binding energy, as XPS sees it, less its element's mean in the perfect cell. An initial-state shift has no hole, and is that of the depth of r²SCAN's 1s level, for the metals too. A shift with the hole comes from the cost in total energy of taking an electron from one atom's O 1s, In 3d, Ga 2p or Zn 2p shell and out of the cell, while the valence electrons relax, without spin, and the atoms and the other core electrons are held. That cost less the 1s level's depth is set against its mean over eight O, or two atoms of that metal, drawn at random from the perfect cell, and the difference is added to the initial-state shift. A defect's cell is aligned with the perfect one on the levels of the half of the atoms that lie furthest from the defect. The atoms described are any hydroxyl's O, the nearest metal to any H on metal and, where electrons are trapped, the nearby metal or pair of metals whose spheres gain most s electrons in r²SCAN. Beside an H, those must also match the metals that hold the electrons in our DFT code. If that leaves no O or no metal, the most changed one is added, which is that within 4 Å whose 1s level the defect moves most, up or down. In, Ga and Zn count as bonded to O within 2.65, 2.35 and 2.5 Å, and to H within 2.45, 2.2 and 2.25, and H to O within 1.3.", "film's_making": "The film is modelled by 8 cubic, periodic and stoichiometric cells of 174 atoms, with no surface and no hydrogen of their own. A learned potential cooled each from a melt, at 10 K/ps from 1,900 to 700 K, at no pressure. r²SCAN relaxed the cells to zero pressure, though a cube keeps a shear stress of about 1 GPa, and aged them: it put a vacancy (neutral, and +2) or a proton at each O, or a hydride beside each metal atom, relaxed, undid that and relaxed again, and kept any form that was over 0.04 eV lower with no O–O or metal–metal bond. A wider search can still find lower ones. A sputtered or ALD film isn't made so, and its structure may differ.", "known_errors": "An initial-state shift can have the wrong sign beside a defect: in our first 450 or so defects, r²SCAN's hole added 0.4 to 1.0 eV at a hydroxyl, and took 0.3 to 1.0 eV from a metal with trapped electrons, 0.2 ± 0.1 from a hydride's metal and 0.1 ± 0.2 from an O beside a vacancy. Beside a charged defect that was alone, with no free carriers, the shifts would be roughly 0.2 eV higher for each positive charge and lower for each negative one, which can be 100% of them, and that isn't added. The few drawn atoms leave the zero of the shifts with a hole unsure by about 0.04 eV, or 8% of a shift of 0.5 eV. In five defects' cells, a cutoff of 600 eV or four k-points moved r²SCAN's shifts by at most 0.01 eV, or 2% of their mean size. Between gases, such shifts were within about 5% of those of PySCF with all electrons, though each metal had only two or three gases. No larger cell was tried, and no second code has repeated a film.", "lab_check": "Against hydroxyls' measured O 1s shifts in eight crystalline hydroxides and oxyhydroxides, r²SCAN's were 14% (0.16 eV) off on average, mostly too small, which passes our bar of 25%. LAK's and HSE06's were 12% off. In amorphous InGaZnO₄, ZnGa₂O₄ and ZnAl₂O₄, seven separations of O 1s from a metal's line, less the same in that metal's own oxide, were 92% (0.23 eV) off in r²SCAN, which misses that bar, though the sources themselves scatter by 0.1 to 0.3 eV. The shifts of metal–metal bonds in GaSe and InSe had the right sign and were 33% too small, but are too few for a test. No shift at a vacancy or a hydride was checked.", "series": "XPS shifts: added H atoms in amorphous In–Ga–Zn oxide (In:Ga:Zn = 1:4:1)", "cell": {"name": "cell 4, site 149", "atoms_with_no_defect": "In12 Ga48 Zn12 O102", "side_Å": 12.87, "film's_density_g/cm³": 5.53}, "charge": "−1", "hydrogen_is": "a hydroxyl", "atoms_within_4_Å_of_the_defect_or_described_below,_by_their_numbers_in_this_cell,_xyz_in_Å": "H 174: 0.00 0.00 0.00; O 139: -0.26 -0.57 0.77; O 172: 0.11 0.82 -1.43; Ga 26: -1.58 1.51 -0.82; O 149: 1.85 1.02 1.06; O 118: 1.39 -1.59 -1.21; Ga 55: 0.60 -2.43 0.28; Ga 48: 1.18 -0.23 2.22; Ga 18: -2.17 -1.06 0.83; Ga 33: 1.35 2.22 -0.60; Ga 15: 0.63 -0.53 -2.62; O 89: -2.67 0.71 0.38; O 79: -0.37 2.77 0.01; O 99: 2.01 -1.74 1.43; In 2: 3.06 -0.51 -0.16; O 80: -1.14 -2.77 1.01; O 92: 2.99 1.34 -1.26; O 75: 0.04 0.17 3.56; O 101: -0.59 -1.70 -3.37; O 104: -2.93 -0.56 2.47; In 3: -2.96 -0.77 -2.42; O 102: -3.34 -2.07 -0.28; O 128: -2.09 2.57 -2.21", "about_this_form": ["In r²SCAN this form's highest filled level lies over the conduction edge or within 0.3 eV of it, so in a larger cell the band may take its electrons.", "Its H is bonded as at charge +1, and metals nearby trap the two further electrons. Except in Ga-rich films with no In, such forms nearly always lie over their site's form at +1 in HSE06, even with the Fermi level at the conduction edge."], "atoms": [{"line": "O 1s of atom 139", "is": "a hydroxyl's O", "neighbours_(and_how_many_O_each_metal_has)": "Ga at 1.97 Å (5 O), Ga at 2.08 Å (5 O), Ga at 2.11 Å (5 O); H at 0.990 Å", "from_the_defect_Å": 0.99, "in_the_perfect_film": "Ga at 1.83 Å (4 O), Ga at 1.88 Å (5 O), Ga at 1.95 Å (5 O)", "moved_from_there_Å": 0.93, "initial-state_shift_in_r²SCAN_eV": 0.73, "of_which_the_change_from_the_perfect_film_eV": 1.12, "shift_with_the_hole_eV": {"r²SCAN": 1.24, "LAK": 1.35, "HSE06": 1.26}}, {"line": "In 3d of atom 3", "is": "a metal with a share of the trapped electrons", "neighbours": "O at 2.23, 2.33, 2.41 and 2.53 Å; nearest metal Ga at 3.05 Å", "from_the_defect_Å": 3.9, "in_the_perfect_film": "O at 2.06, 2.13, 2.15, 2.16, 2.31 and 2.52 Å; nearest metal Ga at 2.98 Å", "moved_from_there_Å": 0.37, "s_electrons_gained_in_r²SCAN": 0.34, "initial-state_shift_in_r²SCAN_eV": -0.09, "of_which_the_change_from_the_perfect_film_eV": -0.48, "shift_with_the_hole_eV": {"r²SCAN": -0.75, "LAK": -0.72, "HSE06": -0.85}}], "other_atoms_within_4_Å": {"columns": "the atom (and its neighbours), its distance from the defect in Å, its initial-state shift in r²SCAN, and the change in that from the perfect film, in eV", "rows": ["O 172 (Ga3, was Ga3Zn) 1.65 0.26 0.41", "Ga 26 (4 O, was 5 O) 2.34 0.15 0.43", "O 149 (InGa2Zn) 2.37 -0.03 0.00", "O 118 (InGa2) 2.44 -0.12 -0.15", "Ga 55 (5 O, was 4 O) 2.52 0.49 -0.06", "Ga 48 (5 O, was 4 O) 2.53 0.42 0.43", "Ga 18 (5 O) 2.55 0.33 0.17", "Ga 33 (6 O) 2.66 0.13 0.23", "Ga 15 (5 O) 2.74 0.24 0.01", "O 89 (Ga3, was InGa2) 2.79 -0.31 -0.12", "O 79 (Ga3) 2.80 0.19 0.11", "O 99 (InGa2Zn) 3.02 0.46 -0.01", "In 2 (6 O) 3.10 0.45 0.02", "O 80 (Ga3) 3.16 0.44 -0.34", "O 92 (In2Ga2) 3.51 0.20 0.05", "O 75 (Ga3) 3.56 0.08 0.11", "O 101 (InGa2, was In2Ga2) 3.82 0.09 -0.59", "O 104 (Ga3) 3.87 0.52 -0.35", "O 102 (InGa2Zn) 3.94 0.32 0.02", "O 128 (Ga2Zn) 3.99 0.04 0.56"]}, "initial-state_shifts_in_r²SCAN_of_the_cell's_101_O_other_than_a_hydroxyl's": {"mean_change_from_the_perfect_film_of_the_13_within_4_Å_eV": -0.02, "greatest_eV": {"here": 0.86, "at_the_same_sites_in_the_perfect_film": 0.89}, "number_over_+0.8_eV": {"here": 1, "at_the_same_sites_in_the_perfect_film": 3}}, "rough_addition_to_the_shifts_beside_the_defect_if_it_were_alone,_with_no_background_or_free_carriers,_as_a_point_charge_in_the_film's_calculated_static_permittivity_eV": -0.22, "mean_seconds_for_one_hole_on_16_vCPUs,_with_the_last_two_starting_from_r²SCAN's_orbitals": {"the start in PBEsol": 246, "r²SCAN": 428, "LAK": 470, "HSE06": 2813}, "run_times": ["r²SCAN ground state, with core levels and field gradients, in VASP, 2 runs (174 to 175 atoms): 909 to 1,252 s each on 16 vCPUs (Intel Xeon).", "single points with a core hole in r²SCAN, then LAK, then HSE06, in VASP, 2 runs (175 atoms): 3,773 to 4,145 s each on 16 vCPUs (AMD EPYC, Intel Xeon).", "LAK ground state, with core levels and field gradients, in VASP (175 atoms): 845 s on 16 vCPUs (Intel Xeon).", "HSE06 ground state, with core levels and field gradients, in VASP (175 atoms): 4,375 s on 16 vCPUs (AMD EPYC)."]}